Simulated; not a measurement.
{"step": "cyclo[C(CHCH)CHCHCHCHCH]* + O* → cyclo[C(CHC)CHCHCHCHCH]* + OH*", "face": "Mo(111)", "about": "Part of a network of reactions for the thermal atomic layer deposition of Mo on itself. The slab was cut from the crystal at rev-vdW-DF2's lattice (a = 3.149 Å), and is 9.7 Å thick, with its lowest 50% of atoms held. In rev-vdW-DF2 its surface energy is 8% above that of the lowest face that was tried, (110). In rev-vdW-DF2's tests of this slab with Cl, CO and an adatom, a finer k-mesh than the energies' moved an energy of adsorption by up to 0.03 eV (1.5%), a wider cell (where the site was the same) by 0.010 eV (0.6%), and more held layers by 0.06 eV (3.7%), where the percentages are of those energies' mean size.", "method": "Plane-wave PAW DFT in our DFT code. rev-vdW-DF2 made the structures and vibrations, from starts that learned potentials proposed, and r²SCAN+rVV10, optB88-vdW and RPBE are single points on those structures. optB88-vdW is close kin to rev-vdW-DF2, so their agreement shows little, and RPBE has no dispersion, so it binds large fragments too weakly. A star marks what is adsorbed. Each fragment is alone in its cell on a clean face, where a film that grows is crowded and rough. Energies are electronic, with no zero-point energy unless they say so. The slab is Mo84, with its lowest 42 atoms held, in a cell of 1.20 nm² by 25 Å, with a dipole correction. Its k-mesh is 2×2 shifted for structures and 3×3 shifted for energies, which are extrapolated from a Gaussian smearing of 0.2 eV. Each energy had a search for lower electronic states. rev-vdW-DF2's also tested for a magnet, and the other methods have spin only where it found one. Wavenumbers are with the slab held still, so by the reduced mass the stretch of a bond to one of its atoms is too low, by up to about half where that atom is much the lighter. Reactants and products are each at their lowest found, and apart, from runs that aren't among those timed here. Atoms count as bonded within 1.22 times the sum of their covalent radii plus 0.1 Å, and hollows of different stacking aren't told apart.", "search": "The learned potential PET-MAD began 18 scans and 40 guesses with the bonds half made, and refined the lowest, which it also tried at 24 other places. Another learned potential climbed from 32 copies of the lowest tops. DFT tried 3 of the lowest paths, and a lower one may exist. Moves between sites and conformers are taken to be faster than the step. One calculator jumped between all these structures, which is the likely cause of any warning on its trajectory's energy.", "known_errors": ["Against 15 barriers of small molecules on Ru, Rh, Ir and NiAl, derived from measurements (three are those of functionals that match molecular beams, one of them RPBE), the mean absolute error was 0.41 eV (46% of the mean size) in rev-vdW-DF2, 0.50 (55%) in r²SCAN+rVV10, 0.35 (39%) in optB88-vdW and 0.16 (18%) in RPBE. On average rev-vdW-DF2 put the 7 from the gas 0.56 eV (77%) too low, the 5 splittings on the surface 0.29 eV (31%) too low and the 3 recombinations 0.28 eV (22%) too high. In rev-vdW-DF2, 29 differences between them of over 0.2 eV (0.87 on average) were 58% off, and 86% had the right sign. So rev-vdW-DF2 missed our pass mark (0.2 eV and 25%, with differences under 50% off and 85% right in sign). RPBE met it. Trends between faces are barely tested. No measured case had a halogen, a precursor or a large ligand, or was on Mo or a silicide.", "A random 162 steps were searched again on PET-MAD alone, about three times as hard and from another seed. In rev-vdW-DF2 its top was over 0.1 eV lower (about 14% of a typical barrier) in 24, and that much higher in 11. Only 10 of the lower ones were converged saddles that lead to the products, and those were at most 0.5 eV lower.", "As a test of the program alone, VASP made r²SCAN+rVV10 single points on the same structures for 1099 steps of smaller fragments without spin. Its barriers differed from our DFT code's by a mean 0.004 eV (0.6% of their mean size), and by at most 0.03."], "outcome": "The top is a saddle that was converged on DFT's forces, with a negative curvature along its mode. DFT relaxations from its two sides gave the structures before and after it. Those could stop at 0.05 eV/Å, so either may be a shelf and no true minimum.", "top_above_the_reactants_eV": {"rev-vdW-DF2": 0.64, "r²SCAN+rVV10": 0.68, "optB88-vdW": 0.66, "RPBE": 0.47, "range": "0.21 eV, 34% of their mean size (0.04 eV without RPBE)"}, "reaction_energy_eV": {"rev-vdW-DF2": 0.04, "r²SCAN+rVV10": 0.08, "optB88-vdW": 0.01, "RPBE": -0.26, "range": "0.34 eV, of values near zero (0.07 eV without RPBE)", "signs": "differ, but only by RPBE's"}, "rates": {"about": "By transition-state theory, at kT/h over the highest in free energy of the top and the two sides, with no tunnelling, diffusion or count of equivalent paths. Where two fragments meet, a constant is per site, and is to be multiplied by both coverages. The adsorbate's atoms vibrate harmonically on a rigid slab, with imaginary modes and those under 50 cm⁻¹ raised to that, which understates the entropy of what is loosely bound.", "°C": [200, 300, 400], "forward": {"rev-vdW-DF2_zero_point_change_to_the_top_eV": -0.11, "rev-vdW-DF2_prefactor_over_the_top_at_300_°C_per_s": "1.4e+13", "log10_rate_constant_per_s": {"rev-vdW-DF2": [7.4, 8.5, 9.2], "r²SCAN+rVV10": [7.1, 8.2, 9.0], "optB88-vdW": [7.2, 8.3, 9.1], "RPBE": [9.2, 10.0, 10.5], "range": [2.1, 1.8, 1.5], "range_without_RPBE": [0.3, 0.3, 0.2]}}, "backward": {"rev-vdW-DF2_zero_point_change_to_the_top_eV": -0.22, "rev-vdW-DF2_prefactor_over_the_top_at_300_°C_per_s": "3.6e+12", "log10_rate_constant_per_s": {"rev-vdW-DF2": [8.5, 9.2, 9.8], "r²SCAN+rVV10": [8.5, 9.3, 9.8], "optB88-vdW": [7.9, 8.7, 9.4], "RPBE": [7.1, 8.1, 8.8], "range": [1.4, 1.2, 1.0], "range_without_RPBE": [0.6, 0.6, 0.4]}}}, "in_rev-vdW-DF2": {"apart": {"cyclo[C(CHCH)CHCHCHCHCH]*": "C to 2 Mo (×5); C to 1 Mo (×3); H to 1 Mo", "O*": "O to 4 Mo", "cyclo[C(CHC)CHCHCHCHCH]*": "C to 4 Mo; C to 1 Mo (×7)", "OH*": "O to 2 Mo"}, "along_the_path": {"before": {"eV_against_the_top_on_the_structures_mesh": -0.66, "parting_C1–H2_Å": 1.12, "forming_H2–O16_Å": 2.18, "bonded": "C to 3 Mo; C to 1 Mo (×7); O to 2 Mo"}, "top": {"eV_against_the_top_on_the_structures_mesh": 0.0, "parting_C1–H2_Å": 1.46, "forming_H2–O16_Å": 1.23, "bonded": "C to 3 Mo; C to 1 Mo (×7); O to 2 Mo"}, "after": {"eV_against_the_top_on_the_structures_mesh": -0.33, "parting_C1–H2_Å": 2.74, "forming_H2–O16_Å": 0.98, "bonded": "C to 4 Mo; C to 1 Mo (×7); O to 2 Mo"}}, "at_the_top": {"bonds_to_the_slab_Å": {"C1–Mo(s)": [2.14, 2.23, 2.51], "C3–Mo(s)": [2.24], "C5–Mo(s)": [2.31], "C6–Mo(s)": [2.3], "C8–Mo(s)": [2.35], "C10–Mo(s)": [2.35], "C12–Mo(s)": [2.33], "C14–Mo(s)": [2.4], "O16–Mo(s)": [2.01, 2.13]}, "own_bonds_Å": {"C1–C3": 1.42, "C3–C5": 1.47, "C5–C6": 1.47, "C6–C8": 1.46, "C8–C10": 1.45, "C10–C12": 1.45, "C5–C14": 1.43, "C12–C14": 1.46, "H2–O16": 1.23}, "bader_charge_e": -2.6, "bader_charges_e": {"C1": -0.81, "C3": -0.17, "C5": -0.1, "C6": -0.23, "C8": -0.21, "C10": -0.2, "C12": -0.21, "C14": -0.19, "O16": -1.1}, "work_function_eV": {"clean": 4.27, "with_it": 3.97}, "d_band_centre_of_the_bonded_atoms_when_clean_eV": -0.12, "largest_move_of_a_slab_atom_Å": 0.15, "wavenumbers_cm-1": "1371i 130 148 201 203 238 246 272 288 301 405 416 459 467 507 527 544 568 618 649 657 700 703 736 795 807 877 947 948 1073 1079 1120 1136 1138 1222 1264 1285 1298 1323 1350 1362 1398 2963 2972 2989 2995 3002 3014", "structure_Å": "C1 0.00 0.00 0.96; H2 1.41 0.30 1.18; C3 -0.40 -0.98 1.91; H4 0.27 -1.38 2.69; C5 -1.80 -1.42 1.87; C6 -2.89 -0.45 1.74; H7 -2.69 0.50 2.26; C8 -4.27 -0.92 1.80; H9 -4.99 -0.29 2.34; C10 -4.54 -2.35 1.85; H11 -5.48 -2.63 2.34; C12 -3.46 -3.31 1.87; H13 -3.66 -4.24 2.43; C14 -2.08 -2.82 1.90; H15 -1.32 -3.48 2.35; O16 2.62 0.50 1.19; Mo(s) -1.54 0.09 -0.65; Mo(s) 0.19 1.93 0.06; Mo(s) -0.58 -2.29 0.11; Mo(s) -4.01 0.58 0.02; Mo(s) -4.81 -3.83 0.05; Mo(s) 2.78 1.55 -0.65; Mo(s) 3.55 -0.89 0.07"}}, "run_times": ["a search for a fragment's poses with the learned potential PET-MAD (99 atoms): 539 s on 16 vCPUs (AMD EPYC).", "a search for a step's saddles with the learned potential PET-MAD (100 atoms): 706 s on 16 vCPUs (AMD EPYC).", "rev-vdW-DF2 search for a saddle and its ends in our DFT code, with the learned potential PET-MAD choosing the steps, 2 runs (100 atoms): 588 to 892 s each on 16 vCPUs (AMD EPYC, Intel Xeon).", "rev-vdW-DF2 relaxation of a slab in our DFT code (84 atoms): 71 s on 16 vCPUs (Intel Xeon).", "rev-vdW-DF2 single point on a slab in our DFT code, with a search for lower electronic states, 3 runs (84 to 100 atoms): 55 to 1,229 s each on 16 vCPUs (AMD EPYC, Intel Xeon).", "r²SCAN+rVV10 single point on a slab in our DFT code, with a search for lower electronic states, 2 runs (84 to 100 atoms): 183 to 586 s each on 16 vCPUs (AMD EPYC, Intel Xeon).", "optB88-vdW single point on a slab in our DFT code, with a search for lower electronic states, 2 runs (84 to 100 atoms): 81 to 108 s each on 16 vCPUs (Intel Xeon).", "RPBE single point on a slab in our DFT code, with a search for lower electronic states, 2 runs (84 to 100 atoms): 70 to 168 s each on 16 vCPUs (AMD EPYC, Intel Xeon).", "searches for saddles and their ends with a learned potential, and not DFT (100 atoms): 18 s on one shared H100.", "rev-vdW-DF2 force constants of an adsorbate by finite differences in our DFT code, 3 runs (100 atoms): 651 to 2,597 s each on 16 vCPUs (AMD EPYC, Intel Xeon)."]}